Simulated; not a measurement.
{"formula": "SrFe5P3", "space_group": "Cmcm", "property": "magnetic ground state among collinear orders", "method": {"name": "r²SCAN", "program": "dft", "known_error": "On metals of V to Ni other than oxides and halides in our tests, it told rightly whether a magnet has a net moment or is an antiferromagnet in 82 of 96, made strong magnets' net moments 14% too large on average, and gave moments to 13 of 22 that have no magnetic order. Its competing phases and elements may have used any of our builds. Put on one zero, their energies agreed within 0.13 meV per atom in nine of ten, but about one magnetic run in fifty ended in another state."}, "notes": ["The moments are spins alone, and a site's is that within a sphere whose radius is about 0.4 of its atom's shortest bond.", "A label such as Fe1 counts that element's sites, in the structure's order.", "r²SCAN puts the magnetic metals Cr, Fe and Co too low in energy beside many of their compounds, so one that has been made can seem unstable, most of all where that element is among its competing phases.", "Plain r²SCAN's moments in the antiferromagnetic metals that we tested were about right where the measured ones are large, but 1 to 2 μB too high where those are about 2 μB or less. Plain r²SCAN also gives moments, small or large, to many metals that have no magnetic order."], "caution": "Some of these results are doubtful; see the notes after them.", "structure": {"cell": {"a": 3.65, "b": 12.013, "c": 11.929}, "sites": [["Sr", "4c", 0, 0.1599, 0.25], ["Fe", "4a", 0, 0, 0], ["Fe", "8f", 0, 0.1886, 0.5643], ["Fe", "8f", 0, 0.4444, 0.1438], ["P", "4c", 0, 0.8771, 0.25], ["P", "8f", 0, 0.3769, 0.5472]], "relaxed_in": "r²SCAN", "starting_structure": "a guess, made by putting other elements into another crystal's structure, and relaxing or resizing it with learned potentials"}, "values": {"magnetic_order": "antiferromagnetic", "kind_of_order_is_decided_in_this_method": true, "net_moment_μB_per_formula_unit": 0.0, "site_moments_μB": {"Fe1": [2.64, -2.64], "Fe2": [2.42, -2.42], "Fe3": [2.59, -2.59]}, "list_of_orders": [{"order": "parallel spins", "energy_meV_per_magnetic_atom": 0}, {"order": "the ground state's order (spins opposed in none of the Fe1–Fe2 pairs at 2.41 Å, none of the Fe3–Fe3 pairs at 2.51 Å, none of the Fe1–Fe3 pairs at 2.61 Å, all of the Fe2–Fe2 pairs at 2.71 Å and all of the Fe2–Fe3 pairs at 3.84 Å)", "energy_meV_per_magnetic_atom": 0.3}, {"order": "spins opposed in none of the Fe1–Fe2 pairs at 2.41 Å, none of the Fe3–Fe3 pairs at 2.51 Å, half of the Fe1–Fe3 pairs at 2.61 Å, half of the Fe2–Fe2 pairs at 2.71 Å and none of the Fe2–Fe3 pairs at 3.84 Å", "energy_meV_per_magnetic_atom": 17.8}, {"order": "spins opposed in all of the Fe1–Fe2 pairs at 2.41 Å, none of the Fe3–Fe3 pairs at 2.51 Å, all of the Fe1–Fe3 pairs at 2.61 Å, none of the Fe2–Fe2 pairs at 2.71 Å and none of the Fe2–Fe3 pairs at 3.84 Å", "energy_meV_per_magnetic_atom": 82}]}, "ground_state": {"method": "r²SCAN", "program": "dft", "energy_above_hull_meV_per_atom": 61}, "notes_on_the_results": {"notes": ["By their coarse meshes of k-points, the list's energies can be several meV off.", "Spins are parallel out to 2.60 Å, and opposed in all of the Fe2–Fe2 pairs at 2.80 Å and in none of the Fe1–Fe1 pairs at 3.65 Å.", "This is the lowest state found from 80 collinear starts. The list's distances and energies, per Fe, are from rougher runs with fewer k-points, on the structure relaxed from parallel spins. With the two compared states relaxed and with the full k-points, this state lies 9.6 meV per Fe below parallel spins. The list leaves out further states, from +18.5 up."]}}